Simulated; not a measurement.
{"formula": "NaMnVCl6", "space_group": "P-31c", "property": "relaxed structure and formation energy", "method": {"name": "r²SCAN+U (U = 1.7 eV on Mn and 1 eV on V)", "program": "dft", "known_error": "On oxides and halides with a U in our tests, it missed measured formation enthalpies by 0.03 eV per atom and volumes by 1% on average. Its competing phases and elements may have used any of our builds. Put on one zero, their energies agreed within 0.13 meV per atom in nine of ten, but about one magnetic run in fifty ended in another state."}, "notes": ["A learned potential took the relaxation's first steps, and DFT finished it. No distortion of lower symmetry was looked for, except any that an order of spins or orbitals brings, so the crystal may be unstable against one.", "The hull is built from a list of measured and predicted phases of these elements, in the same method. Most of those were relaxed by a learned potential and then loosely by DFT, which in a few left the potential's cell as it was.", "The energies of the metals with a U, and of O₂, F₂ and Cl₂, each have a shift that is fitted to measured formation enthalpies.", "The formation energy is relative to bcc Na, Mn's fitted energy, V's fitted energy and Cl₂'s fitted energy.", "Our list of phases has no other structure of this formula, so none was compared.", "In our tests on five chlorides and bromides, the gap in r²SCAN with a U was up to 1.5 eV too narrow.", "r²SCAN+U can choose the wrong magnetic order, or give one to a crystal that really has none."], "caution": "Some of these results are doubtful; see the notes after them.", "values": {"formation_energy_eV_per_atom": -1.676, "energy_above_hull_meV_per_atom": 0, "band_gap_eV": 1.23, "gap_is_direct": false, "least_direct_gap_eV": 1.36, "density_g_per_cm3": 2.66, "volume_Å3_per_atom": 23.7, "magnetic_order": "ferromagnetic", "kind_of_order_is_decided_in_this_method": false, "net_moment_μB_per_formula_unit": 7.0, "dimensions_of_bonding": 3, "is_polar": false, "nearest_neighbours_Å": {"V–Cl": 2.4, "Mn–Cl": 2.54, "Na–Cl": 2.82}, "neighbours": {"Na": "6 Cl at 2.82 Å [NaCl₆ octahedron]", "Mn": "6 Cl at 2.54 Å [MnCl₆ octahedron, angles 81 to 94°]", "V": "6 Cl at 2.40 Å [VCl₆ octahedron]", "Cl": "1 V at 2.40 Å, 1 Mn at 2.54 Å and 1 Na at 2.82 Å"}, "shortest_distances_of_other_pairs_Å": {"Mn–V": 3.68}, "lowest_mixture_of_other_formulas": [{"formula": "Na2Mn3Cl8", "space_group": "R-3m", "share_of_atoms": 0.451, "formation_energy_eV_per_atom": -1.778, "structure_is_from": "the Materials Project"}, {"formula": "VCl3", "space_group": "P-1", "share_of_atoms": 0.444, "formation_energy_eV_per_atom": -1.493, "structure_is_from": "the Materials Project"}, {"formula": "Na6MnCl8", "space_group": "Fm-3m", "share_of_atoms": 0.104, "formation_energy_eV_per_atom": -2.003, "structure_is_from": "the Materials Project"}], "energy_above_that_mixture_meV_per_atom": -1}, "structure": {"cell": {"a": 6.378, "c": 12.108}, "sites": [["Na", "2b", 0, 0, 0], ["Mn", "2c", "1/3", "2/3", 0.25], ["V", "2d", "2/3", "1/3", 0.25], ["Cl", "12i", 0.0167, 0.366, 0.6367]], "relaxed_in": "r²SCAN+U (U = 1.7 eV on Mn and 1 eV on V)", "before_relaxation": {"source": "a calculated one from the Alexandria database", "space_group": "P-31c", "cell": {"a": 6.377, "c": 12.402}, "sites": [["Na", "2b", 0, 0, 0], ["Mn", "2c", "1/3", "2/3", 0.25], ["V", "2d", "2/3", "1/3", 0.25], ["Cl", "12i", 0.014, 0.3694, 0.6391]]}}, "notes_on_the_results": {"notes": ["Through its 6 Cl, Na shares corners with 6 Mn and 6 V. Through its 6 Cl, Mn shares edges with 3 V, and corners with 6 Na. Through its 6 Cl, V shares edges with 3 Mn, and corners with 6 Na.", "The relaxed crystal is itself among the listed phases, one from Alexandria.", "The magnetic order is undecided, since the lowest states are too close to rank with confidence.", "The gap depends on the order: in r²SCAN+U and on the same k-points, another state, with opposed spins and no net moment, has a gap that is 0.09 eV wider.", "Occupations of the d shells' natural orbitals, out of 1 for each spin, with U = 1.7 eV on Mn and 1 eV on V: Mn, majority 1.00 × 3, 0.99 × 2 and minority 0.09 × 2, 0.02 × 3; V, majority 0.99 × 2, 0.28 × 2, 0.14 and minority 0.23 × 2, 0.08, 0.06 × 2.", "The electrons with a U may settle in several states, and this is the lowest that a search found in this cell.", "The band gap is indirect, from a point near k = (0.67, −0.33, 0.08) to Γ. Both edges of the gap belong to the majority spin. The least direct gap within one spin lies at Γ. Here k is in the reciprocal axes of the conventional cell."]}, "run_times": {"relaxation_and_ground_state": ["The learned potential PET-OMat, first guess at the structure, which DFT may not use (18 atoms): 11 s on 4 vCPUs (Intel Xeon).", "r²SCAN+U single point, 10 runs (18 atoms, spin-polarised): from 14 s (18 k-points, light settings) to 43 s (32 k-points, light settings) on 4 vCPUs (Intel Xeon), summing to 5.3 min.", "r²SCAN+U single point, 14 runs (spin-polarised): from 14 s (36 atoms, 16 k-points, light settings) to 93 s (72 atoms, 36 k-points) on 16 vCPUs, summing to 7.3 min.", "r²SCAN+U search for the lowest filling of the orbitals, 2 runs (18 atoms, 12 k-points, spin-polarised, light settings): 22 s to 2.9 min each on 4 vCPUs (Intel Xeon).", "r²SCAN+U relaxation (18 atoms, 32 k-points, spin-polarised, 6 steps): 34 s on 16 vCPUs (Intel Xeon).", "r²SCAN+U single point with band energies, 2 runs (18 atoms, 144 k-points, spin-polarised): 18 s (bands at 10 k-points) and 25 s (bands at 32 k-points) on 16 vCPUs (Intel Xeon).", "Together these used 2.9 vCPU-hours."]}}